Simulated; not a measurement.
{"formula": "CsRbTl2Cl8", "space_group": "I-4", "property": "Bader charges", "method": {"name": "r²SCAN+rVV10, with Bader's analysis of the density", "program": "our DFT code", "known_error": "In our tests on over 100 crystals, our DFT code's and VASP's mean charges of an element differed by 0.01 e in the median, and by about 0.3 e at most, in perchlorates, where our DFT code's match a calculation with all the electrons."}, "notes": ["A Bader charge is not an oxidation state: in a salt it's usually smaller, and in an alloy it also counts how the atoms share the space.", "Our own script averages the atoms' charges, and gives any maximum of the density on a bond between two like atoms of a non-metal or metalloid to those atoms.", "The values leave out spin–orbit coupling.", "The remaining notes are on the crystal's structure and ground state.", "The gap of a halide in r²SCAN+rVV10 is typically 25 to 35% too narrow, by our tests."], "values": {"mean_charges_e": {"Cs": 0.88, "Rb": 0.88, "Tl": 1.37, "Cl": -0.56}, "mean_basin_volumes_Å3": {"Cs": 36.4, "Rb": 27.8, "Tl": 20.8, "Cl": 34.5}}, "structure": {"cell": {"a": 7.209, "c": 15.446}, "sites": [["Cs", "2a", 0, 0, 0], ["Rb", "2c", 0, 0.5, 0.25], ["Tl", "2b", 0, 0, 0.5], ["Tl", "2d", 0, 0.5, 0.75], ["Cl", "8g", 0.1581, 0.2328, 0.4102], ["Cl", "8g", 0.1736, 0.7286, 0.8356]], "relaxed_in": "r²SCAN+rVV10", "starting_structure": "a calculated one from the Alexandria database"}, "ground_state": {"method": "r²SCAN+rVV10", "program": "our DFT code", "energy_above_hull_meV_per_atom": 35, "magnetic_order": "none"}, "notes_on_the_results": {"notes": ["The basins leave out 5% of the cell, where the density is under 0.001 electrons per bohr³."]}, "run_times": {"this_property": ["Our DFT code, r²SCAN+rVV10 single point with Bader charges (12 atoms, 5×5×5 k-mesh): 66 s on 4 vCPUs (Intel Xeon)."]}}